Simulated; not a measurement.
{"formula": "LaYZn2In2", "space_group": "P-3m1", "property": "orbital make-up of the electronic states", "method": {"name": "r²SCAN, with Löwdin's projections of the states", "program": "our DFT code", "known_error": "In our tests on 61 crystals, our DFT code and VASP agreed within 0.05 eV on a centre and 1 point on a share nine times in ten, but another choice of orbitals often changes a share by 10 to 60% of itself, and typically moves a centre by 0.1 eV, or by 0.3 for an early metal's d and 0.7 for a metal's p."}, "notes": ["Our DFT code projects the states on free atoms' orbitals, made orthogonal by Löwdin's method, and our own script averages over energy, so counts and shares are approximate.", "A shell's centre is the mean energy of the middle 80% of its filled states, over all its element's atoms, and its marks are the means around their 10% and 90% points. Its count includes its share of the bonds, so a formally empty shell has one too.", "In our tests against measurement (in arXiv:1505.05245 and arXiv:2007.11150), r²SCAN put the d states of Zn and Cd 1.6 to 3.2 eV too high.", "Energies are from the Fermi level, and states are counted down to −12 eV, or −17 for La 5d, Y 4d, Zn 3d, In 5s and In 5p. A shell may have gaps between its marks, so its centre is a mean and needn't be a level. Weight in a distant band can pull a mark far out, and the centre too.", "Densities of states are of both spins, and are converged to about 5%, except beside narrow peaks and in dips. Those at the Fermi level are averaged over about 0.1 eV, so beside a steep edge they take in its tail.", "The rest of the states lies in shells that aren't named, such as most elements' outer s, or in no orbital, as between the atoms. Most metals' empty p shells aren't projected on, so their neighbours' counts and shares take in part of that weight.", "The d shells of La and Y are wide enough to take in part of the neighbours' states, so their weight in the filled states and at the Fermi level can be too high.", "The f shell of La is empty in the free atom, so its count is mixed in from other states, and its weight in the filled states and at the Fermi level depends much on the projection.", "These states are calculated without spin–orbit coupling, which would split In 5p."], "values": {"filled_shells": {"La 5d": {"electrons_per_atom": 2.3, "centre_eV": -1.62, "lower_mark_eV": -5.6, "upper_mark_eV": -0.2}, "La 4f": {"electrons_per_atom": 0.1, "centre_eV": -1.28, "lower_mark_eV": -4.1, "upper_mark_eV": -0.2}, "Y 4d": {"electrons_per_atom": 2.3, "centre_eV": -2.11, "lower_mark_eV": -5.9, "upper_mark_eV": -0.2}, "Zn 3d": {"electrons_per_atom": 9.9, "centre_eV": -7.39, "lower_mark_eV": -7.6, "upper_mark_eV": -7.2}, "In 5s": {"electrons_per_atom": 1.3, "centre_eV": -5.82, "lower_mark_eV": -7.8, "upper_mark_eV": -2.9}, "In 5p": {"electrons_per_atom": 2.8, "centre_eV": -1.92, "lower_mark_eV": -5.2, "upper_mark_eV": -0.5}}, "states_at_the_fermi_level_per_eV_per_atom": 0.56, "mean_states_per_eV_per_atom_in_ranges_from_the_fermi_level": {"−1.5 to 0 eV": 0.65, "−0.3 to 0 eV": 0.66, "0 to 0.3 eV": 0.39, "0 to 1.5 eV": 0.47}, "shares_at_the_fermi_level_percent": {"La 5d": 39, "Y 4d": 30, "In 5p": 20, "La 4f": 2, "Zn 3d": 1, "the rest": 8}, "states_at_the_fermi_level_per_eV_per_atom_of_its_element": {"La 5d": 1.32, "La 4f": 0.054, "Y 4d": 0.99, "Zn 3d": 0.016, "In 5s": 0.007, "In 5p": 0.33}}, "structure": {"cell": {"a": 4.667, "c": 7.73}, "sites": [["La", "1a", 0, 0, 0], ["Y", "1b", 0, 0, 0.5], ["Zn", "2d", "1/3", "2/3", 0.2909], ["In", "2d", "1/3", "2/3", 0.7313]], "relaxed_in": "r²SCAN", "starting_structure": "a calculated one from the Alexandria database"}, "ground_state": {"method": "r²SCAN", "program": "our DFT code", "energy_above_hull_meV_per_atom": 27, "magnetic_order": "none"}, "notes_on_the_results": {"notes": ["Within 1.5 eV of the Fermi level the density of states, per eV and atom and averaged over about 0.1 eV, is highest (0.94) at −0.90 eV. It stays above half of that from −1.83 to −0.63 eV, which reaches beyond those 1.5 eV. Within 1.5 eV of the Fermi level it is lowest (0.35) at +0.15 eV."]}, "run_times": {"this_property": ["Our DFT code, r²SCAN single point with density of states (6 atoms, 405 k-points, 2,304-point k-mesh for the density of states): 14 s on 16 vCPUs (AMD EPYC)."]}}